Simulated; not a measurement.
{"kind": "a ferroelectric domain wall's energy and its barrier to moving", "material": "ZrO₂", "phase": "the polar orthorhombic phase (Pca2₁), with its long axis a, its polar and spacer layers of oxygen stacked along b, and its polar axis c. Its non-polar parent is taken as the cubic fluorite", "condition": "a bulk crystal strained across its polar axis, by +1% in both directions, with c relaxed, as in a film", "wall": "180° wall on (010), with the tetragonal pattern kept and the polar layers shifted by half a cell", "domains": "B is A under the operation (a,−b,−c) about a cation's site of the cubic fluorite. The tetragonal pattern is the oxygen columns' alternating shift along a.", "route": "As the wall moves, each oxygen stays within its own tetrahedron of cations.", "method": "Plane-wave PAW DFT at 0 K, with no applied field and no zero-point energy, in our DFT code, whose builds are named with the runs below. The main method is r²SCAN+rVV10, on whose forces the structures were relaxed. The periodic cell has 132 sites and two walls, and is 56 Å long. Its first two vectors are the single domain's, and its third was free, under that domain's own stress, so that the energies are enthalpies. The two domains were joined at a plane and relaxed, from 1 start. The learned potential PET-MAD then relaxed 15 shaken or shifted copies of one wall, and found no other low form that passed our tests. The step is a climbing elastic band of 7 images, on which one wall moves by 5.11 Å to its next like place, everywhere at once. PET-MAD relaxed 6 starting paths, and DFT 2 of them, with steps that the potential proposed. For those starts and steps, a rough term for long-range electric fields was added to the potential. All that was done again in r²SCAN and PBEsol, each from its own relaxed crystal. The values in LDA and HSE06 are single points on the main method's structures, stretched to each one's own lattice, which tend to agree better than separate relaxations would. Our DFT code's energies are on a 4×4×1 k-mesh through Γ, where the relaxations had it shifted, at a cutoff of 540 eV (510 in HSE06). Its search for lower electronic states was on for each of those points, which were closed shells, without spin. A real wall moves far more easily, by small nuclei and with the help of heat.", "numerical_checks": "In a few early wurtzites and PbTiO₃, VASP's wall energies and barriers on the same structures lay within 3% of these. In 19 walls a search three times as wide changed no energy by over 0.1%, and lowered no barrier by over 3.4 mJ/m² (7%). In short cells of 17 wurtzites and PbTiO₃ the RPA's wall energies lay 3 to 14% over r²SCAN's, and its barriers within 9%. In AgI, CuI and CuBr its energies were 25 to 290% higher, and its barriers up to 41%. In nine fluorites its energies lay within 3%, but for the Pbca wall's, which were about 10 mJ/m² (35 to 71%) lower, and its barriers were up to 54% higher. In longer cells GaN's values moved by under 1%, and the energy and barrier of PbTiO₃'s 90° wall by 1.5 and 11%.", "series": ["The 180° wall on (010), with the tetragonal pattern kept and the polar layers shifted by half a cell, moving so that each oxygen stays within its own tetrahedron of cations, in bulk ZrO₂ that is strained across its polar axis, changing the biaxial strain"], "lab_check": "No measured wall energy, barrier or binding energy was found for HfO₂ or ZrO₂, so these values are unchecked. Of the first twelve 180° walls calculated in Hf₀.₅Zr₀.₅O₂, the main method's lowest is the one that is locally Pbca, which is the one that has been imaged (PMC8814215). That is a weak test, since earlier calculations agree. A preprint's line scans find more La at two of HfO₂'s walls than in the domains (arXiv:2603.15041), and our mark, set beforehand, was that La paired with a vacancy binds by over 0.05 eV at more than half of the walls. It does so at four of the six that were calculated, one of them by only 0.07 eV, and the other two give no binding, since the vacancy hops. That too is weak, as it tests only a sign, and our rule for telling a hop was settled after those runs.", "wall_energy_mJ_per_m2": {"r²SCAN+rVV10": 251.6, "r²SCAN": 227.0, "PBEsol": 244.7, "LDA": 275.5, "HSE06": 220.4}, "barrier_to_one_step_mJ_per_m2": {"r²SCAN+rVV10": 54.5, "r²SCAN": 49.3, "PBEsol": 60.2, "LDA": 59.5, "HSE06": 60.1}, "agreement": "The methods agree on the sign of the wall's energy, and span 20% of the largest value. The methods agree on the sign of the barrier, and span 18% of the largest value.", "frame": "The wall lies in the xy plane, with the domain A above it and B below, and a step moves it upwards, so that B grows. From the non-polar parent, A's cations are shifted against its anions towards +x, and B's towards −x, and at a 90° wall both towards +z as well. A row is a line of atoms along x.", "in_r²SCAN+rVV10": {"single_domain": {"lattice_Å": {"a": 5.324, "b": 5.111, "c": 5.052}, "tensile_stress_GPa": {"a": 4.2, "b": 4.4, "c": 0.0}, "change_of_polarisation_as_the_wall_passes_by_Berry_phases_µC_per_cm2": 99.8}, "expansion_across_the_wall_pm": 8, "offset_of_A's_cation_lattice_from_B's_along_x_and_y_pm": [-4, 0], "rows_across_the_wall": {"columns": "element, height above the wall (Å), shift along x (Å) from the middle of its four cations in the cubic parent", "rows": ["O -9.0 0.533", "O -9.0 0.538", "O -6.4 0.009", "O -6.4 0.010", "O -3.8 0.433", "O -3.8 0.471", "O -1.3 0.031", "O -1.3 -0.051", "O 1.3 -0.030", "O 1.3 0.051", "O 3.8 -0.433", "O 3.8 -0.471", "O 6.4 -0.009", "O 6.4 -0.010", "O 8.9 -0.534", "O 8.9 -0.541"]}, "bonds_and_charges": {"about": "An ion's neighbours are the counter-ions within 1.27 times the mean of its three shortest bonds.", "in_a_domain": {"Zr": {"ions_by_number_of_neighbours": {"7": 4}, "shortest_mean_longest_bond_Å": [2.044, 2.17, 2.283], "least_and_most_Bader_charge": [2.69, 2.69]}, "O": {"least_and_most_Bader_charge": [-1.35, -1.34]}}, "within_2.9_Å_of_the_wall": {"Zr": {"ions_by_number_of_neighbours": {"7": 4, "8": 2}, "shortest_mean_longest_bond_Å": [2.04, 2.207, 2.437], "least_and_most_Bader_charge": [2.69, 2.7]}, "O": {"least_and_most_Bader_charge": [-1.36, -1.34]}}, "the_same_at_the_top_of_the_step": {"Zr": {"ions_by_number_of_neighbours": {"8": 6}, "shortest_mean_longest_bond_Å": [2.053, 2.255, 2.615], "least_and_most_Bader_charge": [2.69, 2.7]}, "O": {"least_and_most_Bader_charge": [-1.35, -1.34]}}}, "step": {"wall's_area_in_the_cell_Å2": 26.9, "images'_energies_meV": [0, 25, 67, 89, 91, 88, 66, 25, 0], "share_of_the_step's_dipole_by_formal_charges": [0.0, 0.13, 0.26, 0.38, 0.5, 0.63, 0.75, 0.87, 1.0], "furthest_move": "O, by 0.69 Å", "order": "The cell's 4 moving rows go one after another.", "field_that_would_tilt_every_image_below_the_start_to_first_order_MV_per_cm": 3.0}}, "in_r²SCAN": {"lattice_Å": {"a": 5.339, "b": 5.122, "c": 5.068}, "tensile_stress_GPa": {"a": 3.9, "b": 4.3, "c": 0.0}, "change_of_polarisation_as_the_wall_passes_by_Berry_phases_µC_per_cm2": 94.6}, "in_PBEsol": {"lattice_Å": {"a": 5.309, "b": 5.101, "c": 5.039}, "tensile_stress_GPa": {"a": 4.1, "b": 4.3, "c": 0.0}, "change_of_polarisation_as_the_wall_passes_by_Berry_phases_µC_per_cm2": 101.5}, "band_edges": {"about": "On the k-mesh, with the potentials lined up in the middles of the domains.", "r²SCAN+rVV10": {"gap_of_a_single_domain_eV": 4.394, "gap_of_the_cell_with_walls_eV": 4.398, "shifts_of_its_valence_and_conduction_edges_eV": [0.02, 0.03]}, "HSE06": {"gap_of_a_single_domain_eV": 5.517, "gap_of_the_cell_with_walls_eV": 5.518, "shifts_of_its_valence_and_conduction_edges_eV": [0.03, 0.03]}}, "structure_in_r²SCAN+rVV10": {"about": "The atoms within 5.5 Å of the plane where the domains were joined, in Å.", "cell": [[5.052, 0.0, 0.0], [0.0, 5.324, 0.0], [0.002, 0.0, 56.377]], "atoms": ["Zr 0.018 0.145 -5.209", "Zr 2.544 2.517 -5.210", "O 1.739 0.775 -4.132", "O 4.265 1.887 -4.132", "O 1.777 3.422 -3.567", "O 4.303 4.565 -3.567", "Zr 0.067 2.784 -2.511", "Zr 2.593 -0.122 -2.510", "O 1.329 1.564 -1.324", "O 3.855 1.098 -1.323", "O 1.247 4.269 -1.234", "O 3.773 3.717 -1.233", "Zr 0.003 0.052 0.007", "Zr 2.529 2.610 0.007", "O 1.204 1.097 1.337", "O 3.730 1.564 1.337", "O 1.285 3.717 1.248", "O 3.811 4.269 1.248", "Zr -0.061 2.784 2.524", "Zr 2.465 -0.123 2.525", "O 0.794 1.886 4.145", "O 3.320 0.775 4.145", "O 0.756 4.564 3.581", "O 3.282 3.421 3.581", "Zr -0.012 0.145 5.224", "Zr 2.514 2.517 5.224"]}, "run_times": ["r²SCAN+rVV10 relaxation of the unit cell in our DFT code, with starts or steps proposed by the learned potential PET-MAD, and its Berry phases, 2 runs (12 atoms): 42 to 116 s each on 8 vCPUs (AMD EPYC).", "r²SCAN+rVV10 relaxations and elastic bands of a clean wall in our DFT code, with starts or steps proposed by the learned potential PET-MAD and a rough term for long-range fields (132 atoms): 5,166 s on 16 vCPUs (AMD EPYC).", "r²SCAN+rVV10 single points in our DFT code, with a search for lower electronic states (132 atoms): 630 s on 16 vCPUs (AMD EPYC).", "LDA relaxation of the unit cell in our DFT code, with starts or steps proposed by the learned potential PET-MAD, and its Berry phases, 2 runs (12 atoms): 42 to 49 s each on 8 vCPUs (AMD EPYC).", "LDA single points in our DFT code, with a search for lower electronic states (132 atoms): 211 s on 16 vCPUs (AMD EPYC).", "HSE06 relaxation of the unit cell in our DFT code, with starts or steps proposed by the learned potential PET-MAD, 2 runs (12 atoms): 51 to 88 s each on 8 vCPUs (AMD EPYC).", "HSE06 single points in our DFT code, with a search for lower electronic states (132 atoms): 96 s on one H200.", "r²SCAN relaxation of the unit cell in our DFT code, with starts or steps proposed by the learned potential PET-MAD, and its Berry phases, 2 runs (12 atoms): 49 to 115 s each on 8 vCPUs (AMD EPYC).", "r²SCAN relaxations and elastic bands of a clean wall in our DFT code, with starts or steps proposed by the learned potential PET-MAD and a rough term for long-range fields (132 atoms): 4,624 s on 16 vCPUs (AMD EPYC).", "r²SCAN single points in our DFT code, with a search for lower electronic states (132 atoms): 773 s on 16 vCPUs (AMD EPYC).", "PBEsol relaxation of the unit cell in our DFT code, with starts or steps proposed by the learned potential PET-MAD, and its Berry phases, 2 runs (12 atoms): 51 to 111 s each on 8 vCPUs (AMD EPYC).", "PBEsol relaxations and elastic bands of a clean wall in our DFT code, with starts or steps proposed by the learned potential PET-MAD and a rough term for long-range fields (132 atoms): 1,803 s on 16 vCPUs (AMD EPYC).", "PBEsol single points in our DFT code, with a search for lower electronic states (132 atoms): 127 s on 16 vCPUs (AMD EPYC)."]}